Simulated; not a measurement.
{"formula": "K2CuCoCl6", "space_group": "P-1", "property": "relaxed structure and formation energy", "method": {"name": "r²SCAN+U (U = 2.3 eV on Co)", "program": "dft", "known_error": "On oxides and halides with a U in our tests, it missed measured formation enthalpies by 0.03 eV per atom and volumes by 1% on average. Its competing phases and elements may have used any of our builds. Put on one zero, their energies agreed within 0.13 meV per atom in nine of ten, but about one magnetic run in fifty ended in another state."}, "notes": ["A learned potential took the relaxation's first steps, and DFT finished it. No distortion of lower symmetry was looked for, except any that an order of spins or orbitals brings, so the crystal may be unstable against one.", "The hull is built from a list of measured and predicted phases of these elements, in the same method. Most of those were relaxed by a learned potential and then loosely by DFT, which in a few left the potential's cell as it was.", "The energies of the metals with a U, and of O₂, F₂ and Cl₂, each have a shift that is fitted to measured formation enthalpies.", "A label such as Cl1 counts that element's sites, in the structure's order.", "The crystal's structure is within 0.1 Å of space group I4/m.", "The formation energy is relative to bcc K, fcc Cu, Co's fitted energy and Cl₂'s fitted energy.", "Our list of phases has no other structure of this formula, so none was compared.", "r²SCAN binds monovalent Cu in halides too weakly against divalent Cu and the metal, by 0.3 to 0.5 eV for each Cu atom in our tests against measurement. So it makes the real CuCl, CuBr and CuI unstable, and halides with less Cu too stable.", "Its gap is called direct or indirect in the zone of the magnetic cell, which is twice as large as the crystal's primitive cell and folds its bands.", "r²SCAN+U can choose the wrong magnetic order, or give one to a crystal that really has none.", "With a U, an order of the d orbitals can distort a crystal far more than it really does."], "caution": "Some of these results are doubtful; see the notes after them.", "values": {"formation_energy_eV_per_atom": -1.43, "energy_above_hull_meV_per_atom": 23, "band_gap_eV": 1.12, "gap_is_direct": false, "least_direct_gap_eV": 1.16, "density_g_per_cm3": 2.94, "volume_Å3_per_atom": 23.32, "magnetic_order": "antiferromagnetic", "kind_of_order_is_decided_in_this_method": true, "net_moment_μB_per_formula_unit": 0.0, "dimensions_of_bonding": 3, "is_polar": false, "nearest_neighbours_Å": {"Cu–Cl": 2.29, "Co–Cl": 2.36, "K–Cl": 3.22}, "neighbours": {"K": "12 Cl (8 at 3.22 to 3.35 and 4 at 3.85 to 3.92 Å) [distorted KCl₁₂ cuboctahedron]", "Cu": "6 Cl (4 at 2.29 and 2 at 2.94 Å)", "Co": "6 Cl (2 at 2.36, 2 at 2.50 and 2 at 2.51 Å) [CoCl₆ octahedron]", "Cl1": "1 Cu at 2.29 Å, 1 Co at 2.51 Å (Cu–Cl–Co 156°) and 4 K (2 at 3.22 to 3.25 and 2 at 3.85 to 3.92 Å)", "Cl2": "1 Co at 2.36 Å, 1 Cu at 2.94 Å (Co–Cl–Cu 179°) and 4 K (3 at 3.32 and 1 at 3.35 Å)", "Cl3": "1 Cu at 2.29 Å, 1 Co at 2.50 Å (Cu–Cl–Co 155°) and 4 K (2 at 3.22 to 3.23 and 2 at 3.89 to 3.92 Å)"}, "lowest_mixture_of_other_formulas": [{"formula": "KCuCl3", "space_group": "P2_1/c", "share_of_atoms": 0.5, "formation_energy_eV_per_atom": -1.354, "structure_is_from": "the Materials Project"}, {"formula": "K2CoCl4", "space_group": "P2_1/c", "share_of_atoms": 0.35, "formation_energy_eV_per_atom": -1.758, "structure_is_from": "the Materials Project"}, {"formula": "CoCl2", "space_group": "R-3m", "share_of_atoms": 0.15, "formation_energy_eV_per_atom": -1.074, "structure_is_from": "the Materials Project"}], "energy_above_that_mixture_meV_per_atom": 23}, "structure": {"cell": {"a": 6.616, "b": 6.646, "c": 7.055, "alpha": 117.95, "beta": 117.57, "gamma": 90.15}, "sites": [["K", "2i", 0.2499, 0.7495, 0.5001], ["Cu", "1a", 0, 0, 0], ["Co", "1e", 0.5, 0.5, 0], ["Cl", "2i", 0.1827, 0.7063, 0.9952], ["Cl", "2i", 0.2773, 0.2743, 0.5541], ["Cl", "2i", 0.2944, 0.1855, 0.0018]], "relaxed_in": "r²SCAN+U (U = 2.3 eV on Co)", "before_relaxation": {"source": "a calculated one from the Alexandria database", "space_group": "I4/m", "cell": {"a": 6.5, "c": 10.751}, "sites": [["K", "4d", 0, 0.5, 0.25], ["Cu", "2a", 0, 0, 0], ["Co", "2b", 0, 0, 0.5], ["Cl", "4e", 0, 0, 0.287], ["Cl", "8h", 0.1985, 0.3041, 0]]}}, "notes_on_the_results": {"notes": ["The crystal's relaxation began in space group I4/m with 10 atoms in the primitive cell, and didn't keep that symmetry.", "Through its 6 Cl, Cu shares corners with 6 Co. Through its 6 Cl, Co shares corners with 6 Cu. That count leaves out K.", "Occupations of the d shells' natural orbitals, out of 1 for each spin, with U = 2.3 eV on Co: Co, majority 1.00 × 3, 0.99, 0.98 and minority 1.00, 0.99, 0.17, 0.11, 0.04.", "The electrons with a U may settle in several states, and this is the lowest that a search found in this cell. The orbitals with a U have less symmetry than the starting structure, and the atoms were free to follow.", "The crystal has moments on Cu, which has no U, and in our tests on such compounds the gap in r²SCAN+U was typically a third of HSE06's."]}, "run_times": {"relaxation_and_ground_state": ["The learned potential PET-OMat, first guess at the structure, which DFT may not use (10 atoms): 12 s on 4 vCPUs (AMD EPYC).", "r²SCAN+U single point (10 atoms, 4×4×4 k-mesh, spin-polarised): 60 s on 4 vCPUs (Intel Xeon).", "r²SCAN+U single point, 2 runs (spin-polarised, light settings): 2.1 min (20 atoms, 50 k-points) and 2.2 min (40 atoms, 25 k-points) on 16 vCPUs (Intel Xeon).", "r²SCAN+U search for the lowest filling of the orbitals, 3 runs (spin-polarised, light settings): from 42 s (20 atoms, 9 k-points) to 2.8 min (10 atoms, 16 k-points) on 4 vCPUs (Intel Xeon), summing to 5.8 min.", "r²SCAN+U single point, 7 runs: from 29 s to 93 s (both of those: 10 atoms, 48 k-points, spin-polarised) on 4 vCPUs (Intel Xeon), summing to 6.0 min.", "r²SCAN+U single point, 30 runs (spin-polarised): from 12 s (10 atoms, 96 k-points, light settings) to 65 s (40 atoms, 25 k-points, light settings) on 16 vCPUs (Intel Xeon), summing to 16 min.", "r²SCAN+U relaxation, 6 runs (spin-polarised): from 25 s (10 atoms, 100 k-points, 5 steps) to 46 s (10 atoms, 210 k-points, 2 steps) on 16 vCPUs (Intel Xeon), summing to 3.5 min.", "r²SCAN+U single point with band energies, 2 runs (20 atoms, 90 k-points, spin-polarised): 51 s (bands at 44 k-points) and 61 s (bands at 107 k-points) on 16 vCPUs (Intel Xeon).", "Together these used 7.9 vCPU-hours."]}}